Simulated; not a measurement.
{"formula": "C9H20ClO3PV", "space_group": "P-1", "property": "band gap", "method": {"name": "HSE06, without phonons or spin–orbit coupling", "program": "dft", "known_error": "In our tests on seven magnetic oxides of Ti or V, HSE06's gap was 0.9 to 2.2 eV wider than the measured one."}, "notes": ["Excitations within a partly filled d shell can absorb light far below this gap.", "Coordinates of k are in the reciprocal axes of the conventional cell.", "The remaining notes are on the crystal's structure and ground state.", "r²SCAN+rVV10 can choose the wrong magnetic order, or give one to a crystal that really has none."], "caution": "The crystal's structure or ground state is in some doubt; see the notes after the results.", "values": {"band_gap_eV": 4.53, "gap_type": "direct", "valence_top_at": "zone-boundary point k = (0.5, 0.5, −0.5)", "conduction_bottom_at": "zone-boundary point k = (0.5, 0.5, −0.5)", "least_direct_gap_eV": 4.53, "sizes_of_the_largest_moments_within_atomic_spheres_μB": {"V": 0.7, "O": 0.1}}, "structure": {"cell": {"a": 8.308, "b": 8.732, "c": 10.022, "alpha": 118.86, "beta": 100.99, "gamma": 92.31}, "sites": [["V", "2i", 0.1165, 0.0024, 0.1473], ["H", "2i", 0.0037, 0.6431, 0.264], ["H", "2i", 0.051, 0.3919, 1.0063], ["H", "2i", 0.1067, 0.4352, 0.6416], ["H", "2i", 0.1738, 0.52, 0.8458], ["H", "2i", 0.1073, 0.7223, 0.6382], ["H", "2i", 0.1892, 0.4359, 0.1832], ["H", "2i", 0.1776, 0.8343, 0.4468], ["H", "2i", 0.1989, 0.1672, 0.571], ["H", "2i", 0.2608, 0.4875, 1.0518], ["H", "2i", 0.2438, 0.8051, 0.8252], ["H", "2i", 0.3077, 0.6631, 0.653], ["H", "2i", 0.3633, 0.7481, 0.4718], ["H", "2i", 0.3707, -0.0335, 0.5048], ["H", "2i", 0.4299, 0.2889, 0.1817], ["H", "2i", 0.4392, 0.399, 0.6886], ["H", "2i", 0.4469, 0.4302, 0.8773], ["H", "2i", 0.4337, -0.022, 0.7601], ["H", "2i", 0.4174, 0.071, 1.0275], ["H", "2i", 0.4913, 0.251, 1.0092], ["H", "2i", 0.4966, 0.2327, 0.7323], ["C", "2i", 0.1199, 0.4005, 0.7337], ["C", "2i", 0.1787, 0.3931, 1.0595], ["C", "2i", 0.2302, 0.256, 0.6987], ["C", "2i", 0.2252, 0.2084, 0.9833], ["C", "2i", 0.2368, 0.7712, 0.7039], ["C", "2i", 0.304, 0.8665, 0.5181], ["C", "2i", 0.3057, 0.9264, 0.6894], ["C", "2i", 0.4023, 0.2053, 1.0547], ["C", "2i", 0.4145, 0.3322, 0.7524], ["P", "2i", 0.184, 0.1054, 0.7665], ["O", "2i", 0.0024, 0.9679, 0.2905], ["O", "2i", 0.1083, 0.0933, 0.9976], ["O", "2i", 0.239, 0.8595, 0.1008], ["Cl", "2i", 0.2564, 0.2659, 0.3628]], "relaxed_in": "r²SCAN+rVV10", "starting_structure": "a measured one from the Crystallography Open Database"}, "ground_state": {"method": "r²SCAN+rVV10", "program": "dft", "energy_above_hull_meV_per_atom": 85, "band_gap_eV": 2.45, "magnetic_order": "ferromagnetic", "kind_of_order_is_decided_in_this_method": false}, "notes_on_the_results": {"notes": ["Both edges belong to the majority spin.", "The valence bands are as high at the zone-boundary point k = (0, 0.5, −0.5), to within 0.01 eV.", "The remaining notes are on the crystal's structure and ground state.", "The crystal's relaxation moved far from the starting structure.", "Its volume ends 8% smaller than in the measured structure from which it began. The calculation leaves out thermal and zero-point expansion.", "The magnetic order is undecided, since the lowest states are too close to rank with confidence."]}, "run_times": {"this_property": ["HSE06 single point with band energies (70 atoms, 12 k-points, bands at 4 k-points, spin-polarised): 1.9 min on 32 vCPUs (Intel Xeon)."]}}